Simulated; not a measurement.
{"formula": "PdPt14Sb", "space_group": "Cmmm", "property": "Bader charges", "method": {"name": "r²SCAN, with Bader's analysis of the density", "program": "our DFT code", "known_error": "In our tests on over 100 crystals, our DFT code's and VASP's mean charges of an element differed by 0.01 e in the median, and by about 0.3 e at most, in perchlorates, where our DFT code's match a calculation with all the electrons."}, "notes": ["Sites are numbered by element in the order of the structure's list, and are given only where an element's atoms differ by 0.05 e or more.", "A Bader charge is not an oxidation state: in a salt it's usually smaller, and in an alloy it also counts how the atoms share the space.", "Our own script averages the atoms' charges, and gives any maximum of the density on a bond between two like atoms of a non-metal or metalloid to those atoms.", "Electrons between the atoms, as in an electride, count as an atom's unless the density has a maximum there.", "The values leave out spin–orbit coupling."], "values": {"mean_charges_e": {"Pd": 0.05, "Pt": -0.08, "Sb": 1.04}, "charges_of_unlike_sites_e": {"Pt1": 0.0, "Pt2": -0.02, "Pt3": -0.24, "Pt4": 0.0, "Pt5": -0.03, "Pt6": -0.12}, "mean_basin_volumes_Å3": {"Pd": 14.2, "Pt": 15.9, "Sb": 14.7}}, "structure": {"cell": {"a": 5.456, "b": 9.599, "c": 9.623}, "sites": [["Pd", "2a", 0, 0, 0], ["Pt", "2c", 0.5, 0, 0.5], ["Pt", "2d", 0, 0, 0.5], ["Pt", "4e", 0.25, 0.25, 0], ["Pt", "4f", 0.25, 0.25, 0.5], ["Pt", "8n", 0, 0.2472, 0.2515], ["Pt", "8o", 0.2514, 0, 0.251], ["Sb", "2b", 0.5, 0, 0]], "relaxed_in": "r²SCAN", "starting_structure": "a calculated one from the Alexandria database"}, "ground_state": {"method": "r²SCAN", "program": "our DFT code", "energy_above_hull_meV_per_atom": 18, "magnetic_order": "none"}, "run_times": {"this_property": ["Our DFT code, r²SCAN single point with Bader charges (16 atoms, 864 k-points): 39 s on 16 vCPUs (Intel Xeon)."]}}